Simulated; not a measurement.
{"formula": "YSi2", "space_group": "P6/mmm", "property": "dilute substitutional solute", "of": {"solute": "Pt"}, "method": {"name": "r²SCAN supercell, relaxed in a fixed cell and corrected for its strain", "program": "dft", "known_error": "In pure non-magnetic metals, plain r²SCAN missed 22 measured heats of solution by 0.13 eV on average and up to 0.5, 32 changes of volume by 0.6 Å³ and up to 3.8, with transition metals' the worst, and 18 bindings with a vacancy by 0.07 eV and up to 0.2, and all three heats at saturation were 0.3 to 0.7 eV too high; no compound was checked."}, "notes": ["One atom of Pt took the place of one of Si or Y in a supercell of 48 atoms that repeats every 10.7 Å, and the atoms were relaxed in the fixed cell. Each of two unlike sites was calculated.", "No site between the atoms was calculated. Each relaxation kept its starting symmetry, so a lower form with less would have been missed. Zero-point motion and the entropy of vibrations are left out.", "Only the kinds of vacancy beside the solute were calculated, and the host's commonest may be another.", "The remaining notes are on the crystal's structure and ground state.", "A real form can lie above another if it is made at high pressure or temperature. DFT can also misrank two forms, as r²SCAN puts rutile above anatase, and hcp Co above bcc."], "structure": {"cell": {"a": 4.066, "c": 4.002}, "sites": [["Y", "1a", 0, 0, 0], ["Si", "2d", "1/3", "2/3", 0.5]], "relaxed_in": "r²SCAN", "starting_structure": "a calculated one from the Materials Project"}, "values": {"replaces": "Si", "heat_of_solution_from_its_element_eV": -3.42, "chemical_potential_of_the_replaced_atom_for_that_heat_from_its_element_eV": 0.0, "heat_of_solution_at_saturation_eV": -0.75, "change_of_volume_Å3_per_solute_atom": -0.4, "strongest_binding_with_a_neighbouring_vacancy_eV": -1.32, "that_vacancy_is_of": "Si"}, "ground_state": {"method": "r²SCAN", "program": "dft", "energy_above_hull_meV_per_atom": 96, "magnetic_order": "none"}, "notes_on_the_results": {"notes": ["Its heat of solution on Si is −3.42 eV, counted from fcc Pt (space group Fm-3m), so dissolving it gives off heat. That is for the growth of the host that favours the solute most, with a chemical potential, counted from the element at 0 K, of 0.00 eV for Si, in equilibrium with solid Y₃Si₅ from our own calculations. It would be 2.10 eV on Y, in the growth that favours each. At saturation the heat on Si is −0.75 eV, with chemical potentials, counted from the elements at 0 K, of −2.67 eV for Pt and 0.00 eV for Si, in equilibrium with solid Y₂PtSi₃ (structure by analogy). That heat depends on how stable solid Y₂PtSi₃ really is, for which only a predicted structure was used. With little or no cost even then, it may dissolve far beyond the dilute limit, or form a compound that isn't listed. The host lies 96 meV per atom above its competing phases, which set the chemical potentials. Its own atoms' are on average that much higher, and one element's may be several times that, which would shift the heats.", "Relaxing moves the nearest atoms: 3 Si by 0.01 Å inwards on average. By the cell's stress and the host's bulk modulus, each atom of Pt would shrink the crystal by 0.4 Å³, or 2% of a mean atom's volume. The Pt has next to no moment.", "Its binding energy with a vacancy of Si at 2.35 Å is −1.32 eV, so they repel. There the Pt, which is on Si, hardly moves towards the empty site or away. That is counted from the solute and the vacancy in cells of their own, with every cell corrected for its strain.", "The remaining notes are on the crystal's structure and ground state.", "Another structure of this formula, one from the Materials Project in space group I4_1/amd, lies 17 meV per atom below the crystal."]}, "run_times": {"this_property": ["Choice of a supercell: 3 s on 16 vCPUs (AMD EPYC).", "r²SCAN single point, 3 runs (3 atoms, 3,072 k-points): 8 to 15 s each on 4 vCPUs (AMD EPYC), summing to 38 s.", "r²SCAN single point, 8 runs: from 35 s (48 atoms, 16 k-points, spin-polarised) to 2.0 min (48 atoms, 192 k-points) on 16 vCPUs (AMD EPYC), summing to 9.0 min.", "r²SCAN relaxation in a fixed cell, 8 runs (16 k-points): from 14 s (48 atoms, 5 steps) to 39 s (48 atoms, 7 steps) on 16 vCPUs (AMD EPYC), summing to 3.5 min.", "Together these used 3.4 vCPU-hours.", "Its runs, timed or not, include those on the perfect crystal, but not any shared ones behind its elements' energies and its competing phases."]}}